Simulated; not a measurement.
{"formula": "CrO2Cl2", "space_group": "P2_1", "property": "Bader charges", "method": {"name": "r²SCAN+rVV10, with Bader's analysis of the density", "program": "our DFT code", "known_error": "In our tests on over 100 crystals, our DFT code's and VASP's mean charges of an element differed by 0.01 e in the median, and by about 0.3 e at most, in perchlorates, where our DFT code's match a calculation with all the electrons."}, "notes": ["A Bader charge is not an oxidation state: in a salt it's usually smaller, and in an alloy it also counts how the atoms share the space.", "Our own script averages the atoms' charges, and gives any maximum of the density on a bond between two like atoms of a non-metal or metalloid to those atoms.", "The remaining notes are on the crystal's structure and ground state.", "In a crystal of molecules, the gap in r²SCAN+rVV10 was typically 35 to 45% narrower than by G₀W₀ in our tests."], "values": {"mean_charges_e": {"Cr": 2.0, "Cl": -0.38, "O": -0.62}, "mean_basin_volumes_Å3": {"Cr": 7.9, "Cl": 30.2, "O": 17.0}}, "structure": {"cell": {"a": 6.306, "b": 4.817, "c": 7.039, "beta": 106.79}, "sites": [["Cr", "2a", 0.1559, 0, 0.2714], ["Cl", "2a", 0.2885, 0.1279, 0.5687], ["Cl", "2a", 0.3569, 0.133, 0.097], ["O", "2a", 0.0824, 0.6194, 0.8135], ["O", "2a", 0.144, 0.6766, 0.2647]], "relaxed_in": "r²SCAN+rVV10", "starting_structure": "a calculated one from the Materials Project"}, "ground_state": {"method": "r²SCAN+rVV10", "program": "our DFT code", "energy_above_hull_meV_per_atom": 94, "magnetic_order": "none"}, "run_times": {"this_property": ["Our DFT code, r²SCAN+rVV10 single point with Bader charges (10 atoms, 200 k-points): 10 s on 16 vCPUs (AMD EPYC)."]}}